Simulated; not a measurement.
{"formula": "MnRhZn2", "space_group": "I4/mmm", "property": "Bader charges", "method": {"name": "r²SCAN, with Bader's analysis of the density", "program": "our DFT code", "known_error": "In our tests on over 100 crystals, our DFT code's and VASP's mean charges of an element differed by 0.01 e in the median, and by about 0.3 e at most, in perchlorates, where our DFT code's match a calculation with all the electrons."}, "notes": ["A Bader charge is not an oxidation state: in a salt it's usually smaller, and in an alloy it also counts how the atoms share the space.", "Our own script averages the atoms' charges, and gives any maximum of the density on a bond between two like atoms of a non-metal or metalloid to those atoms.", "Electrons between the atoms, as in an electride, count as an atom's unless the density has a maximum there.", "The remaining notes are on the crystal's structure and ground state.", "r²SCAN can give a metal moments that are too large, or that the real one lacks, and can choose the wrong order."], "values": {"mean_charges_e": {"Mn": 0.72, "Rh": -0.89, "Zn": 0.09}, "mean_basin_volumes_Å3": {"Mn": 11.4, "Rh": 18.2, "Zn": 12.7}}, "structure": {"cell": {"a": 3.809, "c": 7.57}, "sites": [["Mn", "2a", 0, 0, 0], ["Rh", "2b", 0, 0, 0.5], ["Zn", "4d", 0, 0.5, 0.25]], "relaxed_in": "r²SCAN", "starting_structure": "a calculated one from the Alexandria database"}, "ground_state": {"method": "r²SCAN", "program": "our DFT code", "energy_above_hull_meV_per_atom": 0, "magnetic_order": "ferromagnetic"}, "run_times": {"this_property": ["Our DFT code, r²SCAN single point with Bader charges (4 atoms, 3,888 k-points, spin-polarised): 91 s on 4 vCPUs (Intel Xeon)."]}}